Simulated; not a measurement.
{"formula": "Mg8AuAl2", "space_group": "Immm", "property": "plasma frequency and Fermi velocity", "method": {"name": "r²SCAN", "program": "The DFT code and BoltzTraP2 26.3.1", "known_error": "In our tests on 28 metals, its plasma frequencies missed the measured ones by 13% in the median and were mostly too high, most of all in the magnets Fe and FeSn, at 1.7 and 2.6 times the measured."}, "notes": ["BoltzTraP2 interpolated the bands from 8410 irreducible k-points. The sums over the Fermi surface are at 300 K, without spin–orbit coupling. The plasma frequency is Drude's, unscreened. All electrons are taken to have one mean free path λ, which isn't calculated. Correlations that make electrons heavier are left out."], "structure": {"cell": {"a": 4.804, "b": 6.548, "c": 14.363}, "sites": [["Mg", "4g", 0, 0.2546, 0], ["Mg", "4i", 0, 0, 0.1794], ["Mg", "8l", 0, 0.2362, 0.3577], ["Au", "2b", 0, 0.5, 0.5], ["Al", "4j", 0.5, 0, 0.319]], "relaxed_in": "r²SCAN", "starting_structure": "a calculated one from the Alexandria database"}, "values": {"plasma_frequency_eV": 5.17, "rms_fermi_velocity_1e5_m_per_s": 7.82, "resistivity_times_mean_free_path_1e-16_ohm_m2": 15.5, "lowest_plasma_frequency_eV": 4.86, "highest_plasma_frequency_eV": 5.36, "resistivity_times_mean_free_path_along_best_axis_1e-16_ohm_m2": 15.0, "resistivity_times_mean_free_path_along_worst_axis_1e-16_ohm_m2": 16.3}, "ground_state": {"method": "r²SCAN", "program": "dft", "energy_above_hull_meV_per_atom": 45, "magnetic_order": "none"}, "notes_on_the_results": {"notes": ["The plasma frequency is 5.36 eV along c, 5.27 along a and 4.86 along b, with a root mean square of 5.17. On their own k-mesh, these sums have 0.34 states per eV and atom at the Fermi level.", "The resistivity times λ is 15.0 × 10⁻¹⁶ Ω m² along c, 15.2 along a and 16.3 along b, with a harmonic mean of 15.5."]}, "run_times": {"this_property": ["r²SCAN single point with band energies, 16 runs (11 atoms, 192 k-points): from 5 s (bands at 65 k-points) to 60 s (bands at 1,682 k-points) on 16 vCPUs, summing to 6.0 min.", "BoltzTraP2, band interpolation and Boltzmann transport, 5 runs (11 atoms): from 11 s (6 bands, 159 irreducible k-points) to 55 s (6 bands, 2,800 irreducible k-points) on 4 vCPUs (AMD EPYC), summing to 1.9 min.", "BoltzTraP2, band interpolation and Boltzmann transport (11 atoms, 6 bands, 8,410 irreducible k-points): 3.5 min on 32 vCPUs (Intel Xeon).", "Together these used 3.6 vCPU-hours."]}}